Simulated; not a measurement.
{"formula": "V2IBr3", "space_group": "C2/m", "property": "refractive index and optical absorption", "method": {"name": "r²SCAN+U+rVV10 by independent particles, moved to HSE06's gap, without excitons, local fields, phonons or spin–orbit coupling", "program": "dft", "known_error": "We have no test on magnets, and in our tests on 54 other crystals with direct gaps over 1.2 eV, it missed the refractive index measured below the gap by 3% on average."}, "notes": ["In a magnet one shift for all transitions is crude, and those within an ion's own shell, which colour many such crystals, are missing. Local fields would lower the index and the absorption most for light polarised perpendicular to its layers. In our tests on four layered semiconductors, that index less the one within the layers was 0.2 to 0.6 too high, so a large birefringence may be half the real one, and a small one many times too small or of the wrong sign. If p, d or f levels of I form a band edge, spin–orbit coupling mixes them, which can brighten a weak or forbidden transition, though not one that parity forbids, and can shrink the spread between polarisations.", "The onsets share the error of HSE06's gap. In our tests on 44 magnetic insulators of 3d metals, HSE06 missed the measured gap, mostly an edge of absorption, by 0.7 eV on average, and was usually too wide.", "Coordinates of k are in the reciprocal axes of the conventional cell.", "The remaining notes are on the crystal's structure and ground state.", "In our tests on five chlorides and bromides, the gap in r²SCAN with a U was up to 1.5 eV too narrow.", "r²SCAN+U+rVV10 can choose the wrong magnetic order, or give one to a crystal that really has none."], "values": {"refractive_index_at_long_wavelengths": 2.0, "electronic_permittivity": 4.01, "refractive_index_at_589_nm": 2.05, "refractive_index_at_589_nm_by_polarisation": {"perpendicular to the bc plane": 2.01, "along c": 2.07, "along b": 2.08}, "birefringence_at_long_wavelengths": 0.066, "birefringence_at_589_nm": 0.076, "abbe_number": 27, "onset_of_direct_absorption_at_1_per_μm_eV": 4.01, "onset_above_band_gap_eV": 0.16, "onset_of_direct_absorption_at_10_per_μm_eV": 5.32, "direct_absorption_at_589_nm_per_μm": 0, "efficiency_of_an_ideal_solar_cell_0.5_μm_thick_by_direct_absorption_percent": 0.0}, "structure": {"cell": {"a": 16.692, "b": 3.892, "c": 13.172, "beta": 128.52}, "sites": [["V", "4i", 0.248, 0, 0.1227], ["V", "4i", 0.2507, 0, 0.6225], ["I", "4i", 0.1173, 0, 0.1906], ["Br", "4i", 0.1398, 0, 0.7053], ["Br", "4i", 0.3644, 0, 0.544], ["Br", "4i", 0.3632, 0, 0.0497]], "relaxed_in": "r²SCAN+U+rVV10 (U = 1 eV on V)", "starting_structure": "a guess, made by putting other elements into another crystal's structure, and relaxing or resizing it with learned potentials"}, "ground_state": {"method": "r²SCAN+U+rVV10", "program": "dft", "energy_above_hull_meV_per_atom": 14, "magnetic_order": "antiferromagnetic"}, "notes_on_the_results": {"notes": ["Every transition is moved up by 0.99 eV, which makes the least direct gap 3.97 eV, as in HSE06. The band gap in HSE06 is 3.85 eV, and without phonons nothing is absorbed between the two.", "The transition across r²SCAN+U+rVV10's least direct gap, at a point near k = (0.67, 0, −0.08), is weak: its Kane energy 2|p|²/m is 0.07 eV, as a mean over polarisations. The first transition at that point whose mean Kane energy is 1 eV or more lies 1.48 eV higher.", "Some polarisation reaches 1 per μm at 3.98 eV, and at 4.07 eV all of them do, a spread of 0.09 eV. The first polarisation lies perpendicular to the bc plane and the last along b, 90° apart.", "Up to 11 eV, the mean ε₂, smoothed by 0.1 eV, has peaks of 0.73 at 4.4 eV, 6.0 at 7.3 eV and 5.9 at 9.8 eV."]}, "run_times": {"this_property": ["HSE06 single point with band energies (12 atoms, 24 k-points, bands at 8 k-points, spin-polarised): 1.7 min on 16 vCPUs (Intel Xeon).", "r²SCAN+U+rVV10 single point with independent-particle optics (12 atoms, 120 k-points, 60-point k-mesh for the optics, 144 bands, k·p interpolation between the k-points, spin-polarised): 2.2 min on 16 vCPUs (Intel Xeon).", "r²SCAN+U+rVV10 single point with independent-particle optics (12 atoms, 120 k-points, 1 k-point for the optics, 46 empty bands, spin-polarised): 45 s on 16 vCPUs (AMD EPYC).", "Together these used 74 vCPU-minutes."]}}